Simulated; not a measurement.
{"formula": "NbCoRh", "space_group": "Cmcm", "property": "orbital make-up of the electronic states", "method": {"name": "r²SCAN, with Löwdin's projections of the states", "program": "our DFT code", "known_error": "In our tests on 61 crystals, our DFT code and VASP agreed within 0.05 eV on a centre and 1 point on a share nine times in ten, but another choice of orbitals often changes a share by 10 to 60% of itself, and typically moves a centre by 0.1 eV, or by 0.3 for an early metal's d and 0.7 for a metal's p."}, "notes": ["Our DFT code projects the states on free atoms' orbitals, made orthogonal by Löwdin's method, and our own script averages over energy, so counts and shares are approximate.", "A shell's centre is the mean energy of the middle 80% of its filled states, over all its element's atoms, and its marks are the means around their 10% and 90% points. Its count includes its share of the bonds, so a formally empty shell has one too.", "Energies are from the Fermi level, and states are counted down to −12 eV, or −17 for Nb 4d. A shell may have gaps between its marks, so its centre is a mean and needn't be a level. Weight in a distant band can pull a mark far out, and the centre too.", "Densities of states are of both spins, and are converged to about 5%, except beside narrow peaks and in dips. Those at the Fermi level are averaged over about 0.1 eV, so beside a steep edge they take in its tail.", "The rest of the states lies in shells that aren't named, such as most elements' outer s, or in no orbital, as between the atoms. Most metals' empty p shells aren't projected on, so their neighbours' counts and shares take in part of that weight.", "The remaining notes are on the crystal's structure and ground state.", "r²SCAN puts the magnetic metals Cr, Fe and Co too low in energy beside many of their compounds, so one that has been made can seem unstable, most of all where that element is among its competing phases.", "r²SCAN can give a metal moments that are too large, or that the real one lacks, and can choose the wrong order."], "caution": "The crystal's structure or ground state is in some doubt; see the notes after the results.", "structure": {"cell": {"a": 3.741, "b": 11.636, "c": 3.835}, "sites": [["Nb", "4c", 0, 0.103, 0.25], ["Co", "4c", 0, 0.7508, 0.25], ["Rh", "4c", 0, 0.4127, 0.25]], "relaxed_in": "r²SCAN", "starting_structure": "a calculated one from the Alexandria database"}, "values": {"filled_shells": {"Nb 4d": {"electrons_per_atom": 4.2, "centre_eV": -3.02, "lower_mark_eV": -5.1, "upper_mark_eV": -0.7}, "Co 3d": {"electrons_per_atom": 7.8, "centre_eV": -2.13, "lower_mark_eV": -4.1, "upper_mark_eV": -0.7}, "Rh 4d": {"electrons_per_atom": 8.2, "centre_eV": -3.21, "lower_mark_eV": -4.9, "upper_mark_eV": -1.1}}, "states_at_the_fermi_level_per_eV_per_atom": 0.78, "mean_states_per_eV_per_atom_in_ranges_from_the_fermi_level": {"−1.5 to 0 eV": 1.16, "−0.3 to 0 eV": 0.86, "0 to 0.3 eV": 0.65, "0 to 1.5 eV": 0.87}, "shares_at_the_fermi_level_percent": {"Co 3d": 37, "Nb 4d": 27, "Rh 4d": 24, "the rest": 12}, "states_at_the_fermi_level_per_eV_per_atom_of_its_element": {"Nb 4d": 0.64, "Co 3d": 0.87, "Rh 4d": 0.57}}, "ground_state": {"method": "r²SCAN", "program": "our DFT code", "energy_above_hull_meV_per_atom": 75, "magnetic_order": "antiferromagnetic"}, "notes_on_the_results": {"notes": ["Within 1.5 eV of the Fermi level the density of states, per eV and atom and averaged over about 0.1 eV, is highest (1.90) at the lower end of that range. Within 1.5 eV of the Fermi level it is lowest (0.48) at +0.30 eV.", "The remaining notes are on the crystal's structure and ground state.", "In its magnetic order, a distortion shifts atoms by up to 0.02 Å, which is averaged out in the structure that is given."]}, "run_times": {"this_property": ["Our DFT code, r²SCAN single point with density of states (12 atoms, 270 k-points, 1,836-point k-mesh for the density of states, spin-polarised): 1.8 min on 16 vCPUs (Intel Xeon)."]}}